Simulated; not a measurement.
{"formula": "LaCo2Sb2", "space_group": "I4/mmm", "property": "electric field gradients and quadrupole couplings", "method": {"name": "r²SCAN", "program": "dft", "known_error": "In our tests on 74 crystals, none a known magnet or with a U, 83 quadrupole couplings lay typically 10% from the measured ones, but small ones can be far off, and in four salts with nearly degenerate d orbitals Fe's Mössbauer splittings were mostly 1.6 to 3 times too large."}, "notes": ["The gradients are for atoms at rest. Vzz is the tensor's principal value of largest size. A coupling is the size of eQVzz/h, for the isotope's tabulated quadrupole moment Q (Stone, IAEA, INDC(NDS)-0833, 2021).", "Spin–orbit coupling is left out, which can move the gradients at and beside Sb. In our tests it moved some heavy elements' by next to nothing, and Bi's in Bi₂Se₃ by over half.", "The gradients are those of the magnetic state, whose order, uneven filling of the orbitals or slight distortion can give a site a gradient or an asymmetry that the structure's symmetry forbids. Where it makes a site's atoms differ, the largest is given. An NQR line leaves out the hyperfine field of that order, which would split it.", "The remaining notes are on the crystal's structure and ground state.", "r²SCAN puts the magnetic metals Cr, Fe and Co too low in energy beside many of their compounds, so one that has been made can seem unstable, most of all where that element is among its competing phases.", "r²SCAN can give a metal moments that are too large, or that the real one lacks, and can choose the wrong order."], "caution": "Some of these results are doubtful; see the notes after them.", "values": {"sites": {"La": {"Vzz_1e21_V_per_m2": -2.97, "asymmetry": 0.0, "isotope": "139La", "quadrupole_coupling_size_MHz": 14.8, "highest_NQR_line_MHz": 3.17}, "Co": {"Vzz_1e21_V_per_m2": -4.32, "asymmetry": 0.15, "isotope": "59Co", "quadrupole_coupling_size_MHz": 43.9, "highest_NQR_line_MHz": 9.39}, "Sb": {"Vzz_1e21_V_per_m2": 20.8, "asymmetry": 0.0, "Vzz_axis": "along c", "isotope": "121Sb", "quadrupole_coupling_size_MHz": 273, "highest_NQR_line_MHz": 81.8}}}, "structure": {"cell": {"a": 4.382, "c": 10.703}, "sites": [["La", "2a", 0, 0, 0], ["Co", "4d", 0, 0.5, 0.25], ["Sb", "4e", 0, 0, 0.3612]], "relaxed_in": "r²SCAN", "starting_structure": "a guess, made by putting other elements into a known structure and scaling its cell"}, "ground_state": {"method": "r²SCAN", "program": "dft", "energy_above_hull_meV_per_atom": 160, "magnetic_order": "antiferromagnetic"}, "notes_on_the_results": {"notes": ["By Löwdin's projections, Sb's p orbital along the axis of Vzz holds 1.09 electrons, and the two across it 1.29 each on average. These counts move charge from anions to cations, so they compare only between sites with like neighbours, and to about 0.03 electron. In our tests an imbalance of under 0.2 electron followed the gradient poorly.", "At La and Co, a coarser mesh of k-points may change the gradient by up to a quarter, or by 0.04 × 10²¹ V/m² where it is small.", "The remaining notes are on the crystal's structure and ground state.", "Another structure of this formula, one from OQMD in space group P4/nmm, lies 8 meV per atom below the crystal."]}, "run_times": {"this_property": ["r²SCAN single point with electric field gradients, 2 runs (20 atoms, spin-polarised): 48 s (256 k-points) and 96 s (484 k-points) on 16 vCPUs (Intel Xeon).", "r²SCAN single point (20 atoms, 256 k-points, spin-polarised): 68 s on 16 vCPUs (Intel Xeon).", "Together these used 57 vCPU-minutes."]}}